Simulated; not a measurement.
{"fragment": "flake-C10", "formula": "C10", "abbreviations": {"flake-C10": "two fused rings of six bare carbon atoms, C10"}, "face": "Ir(111)", "about": "Part of a survey of atoms and small clusters of C, B, Si and P, some with N or O, which a precursor or co-reactant might leave in the thermal atomic layer deposition of Ir on itself. The slab was cut from the crystal at rev-vdW-DF2's lattice (a = 3.859 Å), and is 11.1 Å thick, with its lowest 67% of atoms held. In rev-vdW-DF2's tests of this slab with Cl, CO and an adatom, a finer k-mesh than the energies' moved an energy of adsorption by up to 0.02 eV (1.0%), a wider cell (where the site was the same) by 0.05 eV (2.3%), and more held layers by 0.06 eV (2.9%), where the percentages are of those energies' mean size.", "method": "Plane-wave PAW DFT. rev-vdW-DF2 made the structures and vibrations, from starts that learned potentials proposed, and r²SCAN+rVV10, optB88-vdW and RPBE are single points on those structures. optB88-vdW is close kin to rev-vdW-DF2, so their agreement shows little, and RPBE has no dispersion, so it binds large fragments too weakly. A star marks what is adsorbed. Each fragment is alone in its cell on a clean face, where a film that grows is crowded and rough. Energies are electronic, with no zero-point energy unless they say so. The slab is Ir150, with its lowest 100 atoms held, in a cell of 1.61 nm² by 27.5 Å, with a dipole correction. Its k-mesh is 2×2 shifted for structures and 3×3 shifted for energies, which are extrapolated from a Gaussian smearing of 0.2 eV. Each energy had a search for lower electronic states. rev-vdW-DF2's also tested for a magnet, and the other methods have spin only where it found one. Free molecules and solids were relaxed in rev-vdW-DF2 too, in cells and meshes of their own, and each method has one cutoff for them and the slab. Atoms count as bonded within 1.22 times the sum of their covalent radii plus 0.1 Å, and hollows of different stacking aren't told apart. Wavenumbers are with the slab held still, so by the reduced mass the stretch of a bond to one of its atoms is too low, by up to about half where that atom is much the lighter.", "search": "The learned potential PET-MAD relaxed 112 starts, which were made by docking it at random sites. It then tried 96 changes to the lowest. Another learned potential relaxed 144 more starts. DFT relaxed 2 of the proposed structures.", "known_errors": ["Against 9 binding energies of H, O and small molecules on Ru, Rh and Ir, derived from measurements, the mean absolute error was 0.33 eV (29% of the mean size) in rev-vdW-DF2, 0.49 (43%) in r²SCAN+rVV10, 0.33 (29%) in optB88-vdW and 0.29 (25%) in RPBE. In rev-vdW-DF2, all of them were too strong. RPBE's error is mostly that of NH₃ and two alkanes, which it binds too weakly or not at all. In rev-vdW-DF2, 7 differences between them of over 0.2 eV (0.61 on average) were 25% off, and 100% had the right sign. So rev-vdW-DF2 missed our pass mark (0.2 eV and 25%, with differences under 50% off and 85% right in sign). Trends between faces are barely tested. No measured case had a halogen, a precursor or a large ligand, or was on Mo or a compound.", "No measured case had B, Si, P, a bare cluster or a C–C scission, and the error in an energy of formation grows with each atom.", "A random 75 early fragments were searched again, about three times as hard and from another seed. In rev-vdW-DF2 that found a state over 0.1 eV lower (3% of a mean formation energy) in 6 of them, by at most 0.8 eV. The larger ones among them had had about 50 to 65 starts on PET-MAD, where later ones have 112."], "first_starts_that_became_something_else_on_PET-MAD": {"[C]1[C][C]2[C][C][C][C]3[C]([C]1)[C]23*": 3, "[C][C]1[C][C][C]2[C][C][C][C][C]12*": 1, "cyclo[C(C)C(CCC)CCCC]*": 1, "[C]1[C][C][C]2[C]([C]1)[C][C]1[C][C]12*": 1}, "formation_energy_eV": {"reaction": "10 CH4(g) → flake-C10* + 20 H2(g)", "rev-vdW-DF2": 17.59, "r²SCAN+rVV10": 19.28, "optB88-vdW": 17.94, "RPBE": 21.01, "range": "3.42 eV, 18% of their mean size (1.69 eV without RPBE)", "signs": "agree"}, "formation_energy_per_atom_eV": {"rev-vdW-DF2": 1.76, "r²SCAN+rVV10": 1.93, "optB88-vdW": 1.79, "RPBE": 2.1}, "in_rev-vdW-DF2": {"bonded": "C to 2 Ir (×6); C to 1 Ir (×2)", "bonds_to_the_slab_Å": {"C1–Ir(s)": [2.1, 2.18], "C2–Ir(s)": [2.01, 2.4], "C3–Ir(s)": [2.02], "C5–Ir(s)": [2.19, 2.24], "C6–Ir(s)": [2.09, 2.18], "C7–Ir(s)": [2.02, 2.31], "C8–Ir(s)": [2.0], "C10–Ir(s)": [2.17, 2.26]}, "own_bonds_Å": {"C1–C2": 1.45, "C2–C3": 1.43, "C3–C4": 1.42, "C4–C5": 1.52, "C5–C6": 1.45, "C6–C7": 1.45, "C7–C8": 1.43, "C4–C9": 1.52, "C8–C9": 1.43, "C1–C10": 1.44, "C9–C10": 1.52}, "bader_charge_e": -1.39, "bader_charges_e": {"C1": -0.17, "C2": -0.18, "C3": -0.14, "C4": -0.0, "C5": -0.21, "C6": -0.17, "C7": -0.18, "C8": -0.14, "C9": -0.01, "C10": -0.2}, "work_function_eV": {"clean": 5.75, "with_it": 5.57}, "d_band_centre_of_the_bonded_atoms_when_clean_eV": -2.13, "largest_move_of_a_slab_atom_Å": 0.32, "wavenumbers_cm-1": "151 232 283 302 398 405 428 451 462 493 502 541 543 603 614 623 657 731 769 842 906 936 965 998 1081 1125 1174 1201 1252 1268", "poses_and_their_eV_above_it_on_the_structures_mesh": [["C to 2 Ir (×6); C to 1 Ir (×2)", 0.0], ["C to 1 Ir (×4); C to 2 Ir (×4)", 0.45]], "structure_Å": "C1 0.00 0.00 1.66; C2 -0.83 -1.19 1.65; C3 -0.34 -2.51 1.85; C4 0.99 -2.82 2.26; C5 1.49 -4.18 1.79; C6 2.91 -4.42 1.67; C7 3.74 -3.23 1.62; C8 3.22 -1.90 1.76; C9 1.90 -1.60 2.21; C10 1.42 -0.22 1.80; Ir(s) 0.78 -0.99 -0.12; Ir(s) -0.58 1.38 0.18; Ir(s) -2.06 -1.01 0.07; Ir(s) -0.75 -3.40 0.09; Ir(s) 2.20 -3.35 -0.10; Ir(s) 0.76 -5.63 0.25; Ir(s) 3.53 -5.75 0.18; Ir(s) 5.02 -3.40 0.07; Ir(s) 3.66 -0.95 0.06; Ir(s) 2.20 1.26 0.30"}, "run_times": ["a search for a fragment's poses with the learned potential PET-MAD (160 atoms): 970 s on 16 vCPUs (AMD EPYC).", "relaxations with a learned potential, and not DFT (160 atoms): 24 s on one shared H100.", "rev-vdW-DF2 relaxation of a slab, 3 runs (150 to 160 atoms): 177 to 509 s each on 16 vCPUs (AMD EPYC, Intel Xeon).", "a run of the DFT code that needed more memory, 2 runs (150 to 160 atoms): 240 to 361 s each on 16 vCPUs (AMD EPYC).", "rev-vdW-DF2 single point on a slab, with a search for lower electronic states, 2 runs (150 to 160 atoms): 639 to 816 s each on 32 vCPUs (AMD EPYC).", "r²SCAN+rVV10 single point on a slab, with a search for lower electronic states, 2 runs (150 to 160 atoms): 447 to 681 s each on 16 vCPUs (AMD EPYC).", "optB88-vdW single point on a slab, with a search for lower electronic states, 2 runs (150 to 160 atoms): 182 to 238 s each on 16 vCPUs (AMD EPYC).", "RPBE single point on a slab, with a search for lower electronic states, 2 runs (150 to 160 atoms): 120 to 490 s each on 16 vCPUs (AMD EPYC, Intel Xeon).", "rev-vdW-DF2 single point on a slab, with a search for lower electronic states (150 atoms): 62 s on 16 vCPUs (AMD EPYC).", "rev-vdW-DF2 force constants of an adsorbate by finite differences in the DFT code, 2 runs (160 atoms): 1,796 to 3,542 s each on 16 vCPUs (AMD EPYC)."]}